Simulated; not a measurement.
{"formula": "SrCaNi", "space_group": "P2_1/m", "property": "Bader charges", "method": {"name": "r²SCAN+rVV10, with Bader's analysis of the density", "program": "our DFT code", "known_error": "In our tests on over 100 crystals, our DFT code's and VASP's mean charges of an element differed by 0.01 e in the median, and by about 0.3 e at most, in perchlorates, where our DFT code's match a calculation with all the electrons."}, "notes": ["A Bader charge is not an oxidation state: in a salt it's usually smaller, and in an alloy it also counts how the atoms share the space.", "Our own script averages the atoms' charges, and gives any maximum of the density on a bond between two like atoms of a non-metal or metalloid to those atoms.", "Electrons between the atoms, as in an electride, count as an atom's unless the density has a maximum there."], "caution": "The crystal's structure or ground state is in some doubt; see the notes after the results.", "structure": {"cell": {"a": 5.901, "b": 4.094, "c": 8.075, "beta": 100.32}, "sites": [["Sr", "2e", 0.205, 0.25, 0.325], ["Ca", "2e", 0.3275, 0.25, 0.851], ["Ni", "2e", 0.9034, 0.25, 0.975]], "relaxed_in": "r²SCAN+rVV10", "starting_structure": "a calculated one from the Alexandria database"}, "values": {"mean_charges_e": {"Sr": 0.88, "Ca": 0.78, "Ni": -1.66}, "mean_basin_volumes_Å3": {"Sr": 33.2, "Ca": 28.4, "Ni": 34.3}}, "ground_state": {"method": "r²SCAN+rVV10", "program": "our DFT code", "energy_above_hull_meV_per_atom": 44, "magnetic_order": "antiferromagnetic"}, "notes_on_the_results": {"notes": ["The remaining notes are on the crystal's structure and ground state.", "Only some starts reach its moments, and DFT often gives such a metal moments that the real one lacks, so this one's may not be real."]}, "run_times": {"this_property": ["Our DFT code, r²SCAN+rVV10 single point with Bader charges (12 atoms, 240 k-points, spin-polarised): 14 min on 16 vCPUs (AMD EPYC)."]}}